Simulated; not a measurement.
{"material": "amorphous Si₆₅B₃₅ oxide", "family": "silicate glasses and oxynitrides", "design": {"base": "B", "second": "Si", "second_percent": 65, "third": null, "third_percent": 0, "fourth": null, "fourth_percent": 0, "nitrogen": 0}, "nominal_atomic_percent": {"B": 12.39, "O": 64.6, "Si": 23.01}, "method": "One cell of this glass, which learned potentials quenched from the melt and DFT then relaxed. One cell's values scatter about the glass's. Springs kept the hot anions from pairing. So fast a quench leaves more disorder than a real glass has, and the composition may really crystallise or unmix. VASP then calculated the cells in r²SCAN+rVV10 at one k-point, without spin. A learned potential proposes how the ions follow a strain or a field, and directions in which it slides are pinned. That can leave one cell's modulus a fifth too high. The moduli are Voigt's averages, an upper bound. Neighbours are counted within 1.32 times the cation's usual distance to its three nearest anions, and their means are over the cations. The mean bond length averages each kind of bond's median. The formation energy is from the elements' crystals and molecules, with no correction. The electrons' responses are plain r²SCAN's. The spectrum is of independent electrons on a finer mesh, with the empty bands raised by HSE06's shift. Tauc's line is fitted where α is 30,000 to 200,000 per cm, and no gap is given where it ends well below the cells' lowest transitions. The index is at 633 nm, from ε∞ in a finite field, with that spectrum's dispersion.", "check_against_measurements": {"summary": "Against measurements on dense films and bulk glasses of oxides and oxynitrides, this method's mean error, and its root-mean-square error in a change, were: density 1% low and 5% (45 cases); Young's modulus 18% low and 21% (29 cases); index 1% high and 3% (34 cases); dielectric constant κ 3% low and 37% (76 cases); Tauc gap 13% low and 23% (31 cases, and 1 with no value). Over amorphous materials of all sorts, they were 1% high and 2% for 50 bond lengths, and 1% high and 13% for 53 coordination numbers. No formation energy or thermal conductivity was compared.", "properties": {"density": {"bar": "met", "least_change_taken_as_resolved": "12%"}, "Young's modulus": {"bar": "missed, with an error in a change of 21% (23% among films), against a bar of 11% and 64% for predicting no change", "least_change_taken_as_resolved": "26%"}, "refractive index": {"bar": "missed, with an error in a change of 4.1% among films, against a bar of 3.5% and 19% for predicting no change", "least_change_taken_as_resolved": "7%"}, "dielectric constant κ": {"bar": "missed, with an error in a change of 37% (45% among films), against a bar of 15% and 90% for predicting no change", "least_change_taken_as_resolved": "57%"}, "Tauc gap": {"bar": "missed, with an error in a change of 23%, against a bar of 9% and 39% for predicting no change", "least_change_taken_as_resolved": "26%"}, "mean bond length": {"bar": "missed, with an error in a change of 2.7% among films, against a bar of 2% and 22% for predicting no change", "least_change_taken_as_resolved": "4%"}, "mean coordination number": {"bar": "missed, with an error in a change of 13% (15% among films), against a bar of 10% and 69% for predicting no change", "least_change_taken_as_resolved": "17%"}}}, "atoms_in_the_cell": {"B": 12, "O": 62, "Si": 22}, "density_g_per_cm3": 2.049, "youngs_modulus_gpa": 42.784, "mean_coordination": 3.647, "mean_bond_length_angstrom": 1.547, "formation_energy_ev_per_atom": -2.82, "bulk_modulus_gpa": 22.223, "shear_modulus_gpa": 18.142, "failures": [], "structure_from_the_learned_potential": {"cubic_cell_side_angstrom": 11.223, "positions_angstrom": {"B": [[9.163, 7.252, 0.034], [11.088, 10.362, 7.618], [2.285, 8.953, 4.713], [9.375, 6.556, 5.153], [2.895, 10.028, 0.264], [2.077, 1.102, 10.693], [7.077, 6.558, 1.045], [0.586, 7.567, 1.634], [4.93, 6.637, 2.254], [4.356, 2.569, 3.152], [9.413, 8.929, 6.268], [11.028, 3.131, 8.739]], "O": [[7.412, 1.954, 9.166], [0.811, 0.952, 10.178], [4.639, 1.636, 2.188], [1.425, 4.155, 5.417], [3.649, 0.379, 6.929], [5.356, 6.171, 3.49], [5.275, 3.568, 3.333], [3.199, 2.532, 3.891], [3.748, 6.988, 9.037], [3.627, 6.966, 2.06], [9.793, 7.007, 1.245], [0.332, 3.208, 7.489], [0.525, 0.213, 2.037], [5.872, 2.8, 0.014], [1.086, 4.306, 0.942], [10.488, 2.411, 1.237], [1.309, 7.919, 9.11], [1.153, 10.817, 7.493], [2.545, 7.66, 4.344], [0.235, 8.834, 2.046], [8.712, 2.822, 4.428], [1.631, 9.902, 3.975], [9.931, 7.659, 10.194], [2.076, 5.305, 7.777], [9.432, 5.243, 5.571], [7.803, 7.09, 11.203], [5.43, 2.388, 6.859], [2.816, 4.855, 10.259], [5.765, 6.853, 1.185], [0.957, 6.644, 2.58], [2.633, 9.925, 1.601], [10.337, 10.712, 8.731], [2.741, 9.308, 5.926], [9.358, 0.68, 2.873], [4.608, 4.625, 8.268], [2.977, 3.007, 7.096], [9.445, 7.575, 6.05], [0.429, 3.728, 9.783], [3.305, 9.524, 8.372], [7.469, 0.536, 4.682], [6.235, 11.121, 6.936], [2.49, 2.38, 10.92], [3.213, 8.882, 10.824], [9.827, 0.176, 0.171], [0.792, 3.136, 3.215], [7.023, 4.739, 4.943], [10.583, 9.522, 6.674], [8.203, 3.443, 7.0], [0.933, 7.272, 0.345], [8.651, 0.906, 7.044], [10.06, 4.678, 2.414], [5.043, 1.057, 9.088], [2.753, 5.045, 3.47], [7.693, 5.764, 1.98], [4.57, 4.631, 5.645], [0.384, 9.666, 10.714], [6.328, 0.521, 0.194], [2.897, 0.042, 10.894], [9.833, 2.509, 8.9], [7.209, 1.933, 2.36], [8.268, 9.654, 6.096], [9.286, 6.844, 3.816]], "Si": [[2.905, 8.323, 9.34], [2.671, 10.341, 7.144], [8.362, 4.018, 5.489], [4.455, 3.676, 6.955], [1.668, 3.949, 6.977], [5.076, 0.9, 7.464], [0.288, 8.095, 10.35], [6.011, 1.735, 1.293], [8.172, 1.52, 3.596], [7.669, 11.161, 6.184], [8.516, 2.206, 8.01], [6.172, 1.582, 10.134], [2.062, 3.694, 4.02], [5.532, 4.809, 4.343], [1.708, 3.805, 10.765], [10.899, 11.027, 10.223], [11.211, 3.664, 1.937], [10.321, 0.846, 1.587], [9.226, 6.031, 2.429], [1.245, 10.041, 2.413], [3.32, 5.454, 8.845], [2.468, 6.591, 3.138]]}}, "structure_relaxed_by_dft": {"cubic_cell_side_angstrom": 11.212, "positions_angstrom": {"B": [[9.166, 7.251, 0.027], [11.08, 10.369, 7.615], [2.274, 8.926, 4.718], [9.378, 6.548, 5.156], [2.91, 10.009, 0.277], [2.092, 1.102, 10.7], [7.067, 6.557, 1.029], [0.541, 7.547, 1.633], [4.908, 6.625, 2.227], [4.346, 2.561, 3.152], [9.409, 8.924, 6.264], [11.02, 3.126, 8.741]], "O": [[7.392, 1.947, 9.15], [0.822, 0.951, 10.188], [4.628, 1.629, 2.181], [1.436, 4.168, 5.418], [3.646, 0.379, 6.887], [5.332, 6.157, 3.466], [5.273, 3.552, 3.34], [3.189, 2.526, 3.895], [3.777, 6.991, 9.011], [3.601, 6.951, 2.037], [9.797, 7.008, 1.248], [0.328, 3.215, 7.484], [0.525, 0.207, 2.042], [5.858, 2.805, 0.011], [1.093, 4.304, 0.954], [10.486, 2.404, 1.231], [1.337, 7.91, 9.099], [1.155, 10.829, 7.486], [2.542, 7.64, 4.33], [0.209, 8.824, 2.047], [8.7, 2.827, 4.419], [1.621, 9.881, 3.983], [9.939, 7.655, 10.176], [2.087, 5.303, 7.779], [9.432, 5.234, 5.57], [7.806, 7.089, 11.185], [5.428, 2.385, 6.832], [2.823, 4.868, 10.258], [5.749, 6.84, 1.159], [0.926, 6.628, 2.584], [2.616, 9.884, 1.607], [10.33, 10.721, 8.73], [2.717, 9.272, 5.942], [9.349, 0.685, 2.878], [4.617, 4.611, 8.265], [2.975, 3.003, 7.096], [9.442, 7.572, 6.045], [0.449, 3.708, 9.783], [3.311, 9.541, 8.37], [7.45, 0.545, 4.681], [6.232, 11.108, 6.943], [2.507, 2.384, 10.927], [3.241, 8.87, 10.815], [9.816, 0.17, 0.179], [0.773, 3.132, 3.227], [7.014, 4.745, 4.94], [10.572, 9.523, 6.681], [8.191, 3.442, 6.996], [0.933, 7.265, 0.347], [8.65, 0.903, 7.04], [10.036, 4.668, 2.399], [5.013, 1.076, 9.07], [2.738, 5.029, 3.447], [7.684, 5.769, 1.973], [4.559, 4.632, 5.636], [0.398, 9.658, 10.697], [6.31, 0.518, 0.183], [2.909, 0.043, 10.916], [9.821, 2.506, 8.899], [7.201, 1.928, 2.352], [8.264, 9.65, 6.076], [9.286, 6.833, 3.815]], "Si": [[2.933, 8.324, 9.33], [2.664, 10.336, 7.133], [8.353, 4.02, 5.485], [4.455, 3.675, 6.943], [1.667, 3.951, 6.976], [5.065, 0.901, 7.445], [0.308, 8.088, 10.332], [6.001, 1.731, 1.286], [8.159, 1.524, 3.595], [7.661, 11.153, 6.18], [8.506, 2.205, 8.005], [6.15, 1.585, 10.117], [2.052, 3.687, 4.02], [5.525, 4.808, 4.332], [1.723, 3.808, 10.768], [10.894, 11.02, 10.222], [11.197, 3.661, 1.937], [10.313, 0.842, 1.592], [9.216, 6.027, 2.428], [1.232, 10.018, 2.42], [3.337, 5.455, 8.843], [2.446, 6.576, 3.12]]}}, "run_times": ["melt and quench on the learned potential PET-MAD-S 1.6, 6 runs (96 to 99 atoms): 2,847 to 3,002 s each on 4 vCPUs (Intel Xeon).", "r²SCAN+rVV10 relaxation in VASP, 6 runs (96 to 99 atoms): 205 to 543 s each on 16 vCPUs (AMD EPYC, Intel Xeon).", "r²SCAN response to a field in VASP, 4 runs (96 to 99 atoms): 680 to 833 s each on 16 vCPUs (AMD EPYC, Intel Xeon).", "r²SCAN response to a field in VASP (again, by damped steps, as the Born charges had missed their sum rule), 3 runs (96 to 99 atoms): 810 to 1,598 s each on 16 vCPUs (AMD EPYC, Intel Xeon).", "r²SCAN+rVV10 force constants in VASP, 4 runs (96 to 99 atoms): 330 to 678 s each on 16 vCPUs (AMD EPYC, Intel Xeon).", "r²SCAN+rVV10 elastic constants in VASP, 5 runs (96 to 99 atoms): 683 to 1,122 s each on 16 vCPUs (AMD EPYC, Intel Xeon).", "HSE06 levels in VASP, 4 runs (96 to 99 atoms): 84 to 115 s each on 16 vCPUs (AMD EPYC, Intel Xeon).", "r²SCAN optical spectrum in VASP, 4 runs (96 to 99 atoms): 266 to 1,040 s each on 16 vCPUs (AMD EPYC, Intel Xeon).", "r²SCAN+rVV10 elastic constants in VASP, with no result: 1,125 s on 16 vCPUs (AMD EPYC)."]}